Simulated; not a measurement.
{"formula": "EuSb2F12", "space_group": "C2", "property": "Mössbauer parameters", "of": {"nucleus": "121Sb"}, "method": {"name": "r²SCAN+rVV10", "program": "dft", "known_error": "In our tests its isomer shifts missed 16 measured ones by 0.5 mm/s on average, and its quadrupole couplings missed 83 measured ones of various elements, three of them Sb's, by 10% in the median."}, "notes": ["The parameters are for atoms at rest. Velocities are for the γ ray of 37.13 keV. The coupling is eQVzz, for the ground level's tabulated quadrupole moment Q of −543 mb (Stone, IAEA, INDC(NDS)-0833, 2021).", "The hyperfine field rests on the calculated magnetic order, leaves out its orbital and dipolar parts, and isn't given as a value. At Sb in Pd₂MnSb it was 15% too large (Phys. Rev. C 13, OSTI 7362589).", "The isomer shift is against InSb, from the density at the nucleus by a straight line that is fitted to the measured shifts of 16 sites. In our tests that line put InSb itself at +0.47 mm/s, and not at zero. How well it ranks similar crystals hasn't been tested.", "Spin–orbit coupling is left out, which can move the gradients at and beside Eu and Sb. In our tests it moved some heavy elements' by next to nothing, and Bi's in Bi₂Se₃ by over half.", "The gradients are those of the magnetic state, whose order, uneven filling of the orbitals or slight distortion can give a site a gradient or an asymmetry that the structure's symmetry forbids.", "The remaining notes are on the crystal's structure and ground state.", "r²SCAN can make the volume of a compound of divalent Eu 5% too small.", "Going by its formulas, the lowest mixture of competing phases holds more trivalent Eu than the crystal does. r²SCAN binds that ion too weakly, and so puts the crystal too low against that mixture, by up to about 40 meV per atom."], "caution": "The crystal's structure or ground state is in some doubt; see the notes after the results.", "values": {"sites": {"Sb": {"isomer_shift_mm_per_s": 9.0, "quadrupole_coupling_mm_per_s": -2.5, "Vzz_1e21_V_per_m2": 5.69, "asymmetry": 0.24, "Vzz_axis": "at 63° to its shortest bond (to F)", "contact_hyperfine_field_T": null}}}, "structure": {"cell": {"a": 5.224, "b": 8.94, "c": 9.694, "beta": 100.84}, "sites": [["Eu", "2a", 0, 0, 0], ["Sb", "4c", 0.0976, 0.6649, 0.2823], ["F", "4c", 0.0753, 0.5161, 0.8525], ["F", "4c", 0.1094, 0.8031, 0.8515], ["F", "4c", 0.1657, 0.1781, 0.8524], ["F", "4c", 0.183, 0.6545, 0.6241], ["F", "4c", 0.2, 0.0117, 0.6247], ["F", "4c", 0.2295, 0.3262, 0.6215]], "relaxed_in": "r²SCAN+rVV10", "starting_structure": "a guess, made by putting other elements into another crystal's structure, and relaxing or resizing it with learned potentials"}, "ground_state": {"method": "r²SCAN+rVV10", "program": "dft", "energy_above_hull_meV_per_atom": 51, "magnetic_order": "ferromagnetic", "kind_of_order_is_decided_in_this_method": false}, "notes_on_the_results": {"notes": ["At Sb the calculation gives a contact hyperfine field of +45.1 T, counted as positive along the crystal's net spin moment.", "By Löwdin's projections, Sb's valence shell holds 0.91 s and 1.45 p electrons, of which the p orbital along the axis of Vzz holds 0.48 electrons, and the two across it 0.48 each on average. These counts move charge from anions to cations, so they compare only between sites with like neighbours, and to about 0.03 electron. In our tests an imbalance of under 0.2 electron followed the gradient poorly. In a few test crystals an s electron was worth about −19 mm/s of shift, and a p electron +1.", "The remaining notes are on the crystal's structure and ground state.", "The crystal's relaxation moved far from the starting structure.", "The crystal's relaxation began in space group P1 with 15 atoms in the primitive cell, and ended within 0.03 Å of the higher symmetry of space group C2.", "The magnetic order is undecided, since the lowest states are too close to rank with confidence.", "r²SCAN puts europium's filled 4f states too high, which often closes a gap, and then makes its magnetic order unreliable. In that functional the crystal's electrons nearly fill whole bands, so the real one may well be a semiconductor.", "Spin–orbit coupling takes the ground state's density of states at the Fermi level from 0.18 to 0.00 per eV per atom.", "r²SCAN+rVV10 can choose the wrong magnetic order in a metal."]}, "run_times": {"this_property": ["r²SCAN+rVV10 single point with electric field gradients, 2 runs (15 atoms, spin-polarised): 3.4 min (480 k-points) and 6.4 min (864 k-points) on 16 vCPUs (Intel Xeon).", "r²SCAN+rVV10 single point (15 atoms, 480 k-points, spin-polarised): 3.1 min on 16 vCPUs (AMD EPYC).", "Together these used 3.4 vCPU-hours."]}}